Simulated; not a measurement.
{"formula": "CaF2", "space_group": "Fm-3m", "property": "the electronic and static permittivities, Born charges and optical vibrations at Γ", "method": {"name": "the dielectric response, starting from the crystal as relaxed in LDA", "program": "our DFT code", "run_in": "LDA", "as_run": ["Our DFT code calculated the response to a field and the vibrations at Γ by perturbation theory in LDA, for the relaxed crystal."], "by_quantity": ["birefringence: LDA, of the electrons alone, at long wavelengths; in size", "refractive index: LDA, of the electrons alone, at long wavelengths"], "in_general": "Perturbation theory gives the electronic permittivity and, except in most magnets, the Born charges. Where it can't take the ground state's functional, another stands in. Harmonic vibrations give the ions' part. Against measurements, r²SCAN's electronic permittivity was typically 5% off (HSE06's 2%), at worst 31% high or 66% low, and the top frequency 3%. Across 120 crystals, r²SCAN's static permittivity was typically 4% off below 20, and 21% above. Our DFT code gives the electrons' response and force constants. A repeat uses VASP. Our own scripts take slopes where runs give only forces or Berry phases, impose symmetry and sum rules, find the modes, and apply Gonze and Lee's formulas."}, "notes": ["Our DFT code calculated the response to a field and the vibrations at Γ by perturbation theory in LDA, for the relaxed crystal."], "structure": {"cell": {"a": 5.326}, "sites": [["Ca", "4a", 0, 0, 0], ["F", "8c", 0.25, 0.25, 0.25]], "relaxed_in": "LDA", "starting_structure": "a measured one from the Crystallography Open Database"}, "values": {"electronic_permittivity": 2.37, "static_permittivity": 7.3, "refractive_index": 1.54, "birefringence": 0, "lowest_optical_vibration_at_Γ_in_cm⁻¹": 278, "highest_vibration_at_Γ_without_the_longitudinal_shift_in_cm⁻¹": 339, "highest_vibration_at_Γ_with_the_longitudinal_shift_in_cm⁻¹": 487}, "notes_on_the_results": {"notes": ["Electronic permittivity ε∞, with the ions held: 2.37. Well below the gap and above the vibrations, the mean gives a refractive index of 1.540.", "Born charges in e, as means over directions: Ca +2.38, F −1.19.", "Static permittivity, with the ions free and the cell held: 7.27. The ions' part comes from the vibration at 278 cm⁻¹, whose kinetic energy is 51% F and 49% Ca.", "Optical vibrations at Γ, without the longitudinal shift, in cm⁻¹: 278* (×3), 339 (×3). Those marked * are infrared-active. The lowest one's kinetic energy is 51% F and 49% Ca, and the highest one's 100% F. With the field that a long polar wave brings, the highest frequency in any direction is 487 cm⁻¹, and that vibration's kinetic energy is 51% F and 49% Ca."]}, "run_times": {"this_calculation": ["Our DFT code, LDA DFPT Γ-point phonons, permittivity and Born charges with their ground state (3 atoms, 6×6×6 k-mesh): 4 s on 4 vCPUs (Intel Xeon)."]}}